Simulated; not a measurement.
{"what": "The least recoil energy that knocks F off a surface, as in sputtering and in the ion step of plasma atomic layer etching", "surface": "fluorinated rutile SnO₂(110), with 4.7 terminal F and 4.7 bridging F per nm²", "kick": "It's given to the F atom, along the outward normal.", "series": "Other records change the material, its ending, the modifier, its coverage, the kicked atoms or the angle.", "method": "Born–Oppenheimer molecular dynamics in plane-wave PAW DFT, with r²SCAN in VASP, a cutoff of 400 eV and no dipole correction. It has Γ alone, Gaussian smearing of 0.08 eV, whose free energy it follows, and the PAW files F, O and Sn_d.", "search": "The kicked atoms are given one common velocity, and the rest start still, at 0 K. Velocity Verlet moves them on VASP's forces, with no thermostat and a time step that keeps each move under about 0.1 Å. As bonds stretch, the electrons are solved again from spin-polarised starts, and a lower state is taken. A trial near the threshold then goes back to about where that state became the lower. The energy that it still gains is added to the outward motion of the kicked atoms and their ligands. A trial ends once the leading atom has turned back, or has come clear, with whatever it carries, by 2.5 Å more than the covalent radii's sum and at least 4 Å, or by 0.8 Å less once it's over the whole slab and pulled by under 0.2 eV/Å. One that does neither in 1.6 ps or 700 steps, or that nears the slab's next image, counts as not leaving. One that is clear counts as leaving if it has energy to spare. That is its kinetic energy along the normal, less the binding that remains and the numerical drift of the total energy, of which a hot molecule, or one with atoms that weren't kicked, is charged only its rise's share. The binding comes from the slab and the fragment calculated apart, each neutral and as it stands. Kicks are tried until one that takes it off and one that doesn't lie within 6%. That assumes that a stronger kick never does less, which can fail where the atom runs into others or can take them with it. Where that seemed likely, a weaker kick was tried too.", "limits": "This is one site and one direction, and counts only the first flight. What leaves is taken to be neutral, and the electrons stay in their lowest state that was found. Their total spin is free to change, which a real flight may be too quick for, and would then cost more. There are no vibrations, which would spread the threshold, and no spin–orbit coupling, which would lower it for a heavy open-shell atom. It isn't the ion energy at which sputtering begins, since an ion passes on only part of its energy, and that has to be turned outwards.", "check_against_measurements": "Three thresholds in r²SCAN were checked against electron-beam damage. A threshold's largest part is the energy to free an atom, which was checked by 24 elements' cohesive energies, without zero-point or spin–orbit terms. In r²SCAN those are a mean of 0.36 eV (6%) off, and the differences between elements 0.51 eV (25%), of which 94% have the right sign. The three thresholds meet the marks that were set beforehand, and those differences miss theirs, of 20%. Neither check has a surface of this sort, so it's unchecked.", "slab": "Sn₄₈F₂₄O₈₄, over 129 Å². The slab was cut from the bulk crystal, with 4 trilayers, of which the lowest 2 are held. Some of the top layer's O were each exchanged for two F, at places that were sought with the learned potential PET-MAD and ranked in r²SCAN+rVV10. Its back has the same ending, which is held too. Binding on this face changes with the number of layers. On the bare slab, split water is bound about 0.1 eV (6%) more weakly than with five or six. Its lattice is r²SCAN+rVV10's, from our DFT code. Its free atoms were relaxed in r²SCAN in VASP, to a largest force of 0.03 eV/Å.", "the_kicked_atoms": {"about": "In r²SCAN, before the kick. Bonds are judged by distance, up to 1.25 times the covalent radii's sum, but none is counted between a compound's cations, and only one for an H on a non-metal. Bader's charges scatter by about 0.1 e between like atoms.", "kicked_mass_Da": 19.0, "depth_of_the_F_under_the_highest_atom_Å": 0.0, "bonds_to_the_rest_Å": {"F–Sn": [1.91]}, "Bader_charges_e": {"the_kicked_F": -0.69, "mean_of_the_atoms_that_hold_it": {"Sn": 2.6}}, "the_slab's_gap_on_these_k_points_eV": 2.16}, "trials_in_r²SCAN": [{"kick_eV": 4.443, "outcome": "F comes clear, but would fall back", "after_fs": 88, "steps_calculated": 35, "highest_rise_Å": 2.23, "kinetic_energy_along_the_normal_eV": 0.08, "binding_that_remains_eV": 0.18, "spare_eV": -0.09, "gained_by_changes_of_spin_state_eV": 0.02, "drift_of_the_total_energy_%_of_the_kick": -0.1}, {"kick_eV": 4.687, "outcome": "F leaves", "after_fs": 69, "steps_calculated": 29, "highest_rise_Å": 2.26, "kinetic_energy_along_the_normal_eV": 0.32, "binding_that_remains_eV": 0.17, "spare_eV": 0.16, "gained_by_changes_of_spin_state_eV": 0.02, "drift_of_the_total_energy_%_of_the_kick": -0.1}, {"kick_eV": 6.407, "outcome": "F leaves", "after_fs": 44, "steps_calculated": 28, "highest_rise_Å": 2.49, "kinetic_energy_along_the_normal_eV": 2.05, "binding_that_remains_eV": 0.15, "spare_eV": 1.93, "gained_by_changes_of_spin_state_eV": 0.02, "drift_of_the_total_energy_%_of_the_kick": -0.4}], "the_slowest_flight_that_left": {"about": "In r²SCAN, after the kick of 4.687 eV. The rise, the kinetic energy and the pull are along the normal, for the centre of mass of the kicked atoms with any ligands that hung on them, less any that have broken away. Their moment is that within the PAW spheres, which hold only part of it.", "columns": ["fs", "rise_Å", "kinetic_energy_eV", "the_cell's_potential_energy_eV", "pull_back_eV_per_Å", "moment_μB"], "rows": [[8.31, 0.53, 3.17, 1.53, 3.72, 0.0], [19.38, 1.06, 1.5, 3.11, 2.49, 0.0], [35.59, 1.57, 0.67, 3.84, 1.01, 0.52], [56.59, 2.04, 0.39, 4.1, 0.37, 0.68]], "hardest_pull_eV_per_Å": 3.72, "at_a_rise_of_Å": 0.53, "as_F_comes_clear": {"angle_from_the_normal_deg": 0, "kinetic_energy_of_its_sideways_motion_eV": 0.0, "kinetic_energy_of_the_slab_eV": 0.14, "largest_move_of_an_atom_of_the_slab_Å": 0.28}}, "tests_of_the_method": {"The frozen removal energy in r²SCAN on a shifted 2×2 mesh": {"eV": 4.6, "difference_eV": 0.24, "difference_%": 5.4}}, "structure": {"about": "In Å, with atoms counted from 0.", "cell": [[11.709, 0.0, 0.0], [4.018, 10.997, 0.0], [0.0, 0.0, 28.0]], "symbols": ["F", "F", "F", "F", "F", "F", "F", "F", "F", "F", "F", "F", "Sn", "Sn", "Sn", "Sn", "Sn", "Sn", "Sn", "Sn", "Sn", "Sn", "Sn", "Sn", "O", "O", "O", "O", "O", "O", "O", "O", "O", "O", "O", "O", "O", "O", "O", "O", "O", "O", "O", "O", "O", "O", "O", "O", "Sn", "Sn", "Sn", "Sn", "Sn", "Sn", "O", "O", "O", "O", "O", "O", "O", "O", "O", "O", "O", "O", "Sn", "Sn", "Sn", "Sn", "Sn", "Sn", "O", "O", "O", "O", "O", "O", "O", "O", "O", "O", "O", "O", "Sn", "Sn", "Sn", "Sn", "Sn", "Sn", "O", "O", "O", "O", "O", "O", "O", "O", "O", "O", "O", "O", "Sn", "Sn", "Sn", "Sn", "Sn", "Sn", "O", "O", "O", "O", "O", "O", "O", "O", "O", "O", "O", "O", "O", "O", "O", "O", "O", "O", "O", "O", "O", "O", "O", "O", "Sn", "Sn", "Sn", "Sn", "Sn", "Sn", "Sn", "Sn", "Sn", "Sn", "Sn", "Sn", "F", "F", "F", "F", "F", "F", "F", "F", "F", "F", "F", "F"], "positions": [[7.865, 5.499, 2.001], [5.241, 3.667, 2.001], [2.622, 1.834, 2.001], [13.108, 9.16, 2.001], [4.019, 10.996, 2.0], [10.487, 7.33, 2.001], [7.162, 0.92, 2.77], [9.783, 2.751, 2.77], [3.317, 6.419, 2.77], [12.404, 4.586, 2.769], [5.939, 8.251, 2.77], [8.559, 10.084, 2.769], [7.86, 5.502, 3.898], [11.705, 0.003, 3.896], [2.618, 1.837, 3.897], [13.102, 9.168, 3.897], [5.239, 3.67, 3.898], [10.481, 7.336, 3.897], [8.472, 1.837, 4.1], [4.627, 7.336, 4.1], [13.714, 5.503, 4.1], [7.248, 9.169, 4.099], [11.093, 3.67, 4.098], [5.851, 0.004, 4.1], [7.318, 3.487, 4.01], [9.939, 5.321, 4.011], [6.094, 10.82, 4.011], [3.473, 8.987, 4.01], [4.697, 1.655, 4.011], [12.56, 7.154, 4.012], [12.247, 2.019, 4.004], [9.626, 0.186, 4.003], [3.16, 3.853, 4.006], [11.023, 9.352, 4.005], [5.781, 5.686, 4.006], [8.402, 7.519, 4.005], [9.782, 2.755, 5.352], [5.937, 8.254, 5.352], [7.161, 0.921, 5.353], [12.402, 4.587, 5.352], [3.316, 6.42, 5.352], [8.558, 10.087, 5.352], [5.239, 3.671, 5.984], [7.86, 5.503, 5.984], [11.704, 0.006, 5.982], [2.617, 1.838, 5.983], [13.102, 9.17, 5.983], [10.481, 7.336, 5.983], [3.317, 6.42, 7.415], [9.783, 2.753, 7.415], [12.404, 4.586, 7.414], [5.938, 8.252, 7.415], [8.559, 10.085, 7.415], [7.162, 0.921, 7.416], [5.106, 1.07, 7.364], [12.969, 6.569, 7.362], [10.348, 4.736, 7.364], [3.882, 8.402, 7.363], [6.503, 10.235, 7.362], [7.727, 2.903, 7.363], [10.614, 9.936, 7.362], [2.751, 4.437, 7.364], [5.373, 6.27, 7.362], [9.217, 0.772, 7.363], [11.839, 2.604, 7.364], [7.994, 8.103, 7.363], [6.55, 4.586, 7.278], [1.308, 0.92, 7.277], [14.413, 10.085, 7.277], [9.171, 6.419, 7.278], [3.929, 2.753, 7.277], [11.792, 8.252, 7.277], [7.86, 5.504, 8.595], [13.102, 9.169, 8.594], [11.706, 0.004, 8.594], [2.618, 1.837, 8.595], [5.239, 3.67, 8.595], [10.482, 7.336, 8.595], [8.558, 10.086, 9.463], [9.782, 2.755, 9.463], [3.316, 6.421, 9.463], [12.403, 4.588, 9.463], [5.937, 8.253, 9.463], [7.161, 0.922, 9.463], [5.85, 0.005, 10.786], [13.714, 5.504, 10.786], [11.093, 3.671, 10.785], [4.626, 7.337, 10.786], [7.247, 9.17, 10.786], [8.472, 1.838, 10.786], [9.648, 0.155, 10.693], [12.27, 1.988, 10.693], [8.424, 7.487, 10.693], [5.803, 5.654, 10.693], [3.182, 3.821, 10.693], [11.046, 9.32, 10.693], [3.449, 9.02, 10.694], [9.915, 5.354, 10.694], [7.294, 3.522, 10.694], [6.07, 10.853, 10.694], [4.673, 1.689, 10.694], [12.537, 7.187, 10.694], [5.238, 3.671, 10.644], [10.48, 7.337, 10.644], [13.102, 9.17, 10.644], [11.704, 0.005, 10.644], [2.617, 1.838, 10.644], [7.859, 5.504, 10.644], [7.16, 0.923, 12.09], [8.557, 10.088, 12.09], [9.782, 2.756, 12.089], [3.315, 6.422, 12.09], [5.936, 8.255, 12.09], [12.402, 4.589, 12.089], [10.48, 7.339, 12.717], [5.238, 3.673, 12.717], [13.101, 9.172, 12.716], [2.617, 1.84, 12.716], [11.704, 0.008, 12.716], [7.859, 5.506, 12.717], [9.24, 0.741, 14.075], [11.862, 2.574, 14.075], [10.637, 9.905, 14.075], [2.774, 4.407, 14.076], [5.395, 6.24, 14.076], [8.016, 8.072, 14.076], [5.082, 1.106, 14.078], [12.945, 6.604, 14.077], [6.479, 10.27, 14.077], [3.858, 8.437, 14.077], [7.703, 2.939, 14.078], [10.324, 4.771, 14.078], [11.792, 8.254, 13.977], [3.928, 2.756, 13.978], [14.413, 10.087, 13.977], [6.549, 4.589, 13.978], [1.307, 0.923, 13.977], [9.17, 6.421, 13.978], [7.161, 0.923, 14.184], [8.559, 10.087, 14.184], [12.404, 4.588, 14.184], [3.316, 6.422, 14.184], [5.937, 8.255, 14.184], [9.783, 2.755, 14.184], [13.1, 9.175, 15.317], [5.237, 3.677, 15.318], [11.703, 0.011, 15.317], [2.615, 1.844, 15.318], [7.858, 5.509, 15.318], [10.479, 7.343, 15.318], [7.161, 0.927, 16.092], [8.557, 10.093, 16.092], [3.315, 6.428, 16.092], [5.936, 8.26, 16.093], [12.403, 4.594, 16.092], [9.783, 2.759, 16.092]], "held_atoms": [0, 1, 2, 3, 4, 5, 6, 7, 8, 9, 10, 11, 12, 13, 14, 15, 16, 17, 18, 19, 20, 21, 22, 23, 24, 25, 26, 27, 28, 29, 30, 31, 32, 33, 34, 35, 36, 37, 38, 39, 40, 41, 42, 43, 44, 45, 46, 47, 48, 49, 50, 51, 52, 53, 54, 55, 56, 57, 58, 59, 60, 61, 62, 63, 64, 65, 66, 67, 68, 69, 70, 71, 72, 73, 74, 75, 76, 77], "kicked_atoms": [150], "direction_of_the_kick": [0, 0, 1], "moves_of_over_0.2_Å_by_the_end_of_the_trial_at_4.687_eV": {"O 120": [-0.03, -0.02, 0.27], "O 122": [0.03, 0.02, 0.27], "O 126": [0.03, 0.02, 0.27], "O 130": [-0.03, -0.02, 0.27], "F 150": [0.0, 0.0, 2.26]}}, "run_times": ["r²SCAN relaxation in VASP (156 atoms): 1,683 s on 32 vCPUs (AMD EPYC).", "single point in VASP (r²SCAN), 7 runs (155 to 156 atoms): 203 to 1,601 s each on 32 vCPUs (AMD EPYC, Intel Xeon).", "single points of a free atom or molecule in VASP, in several spin states (r²SCAN) (1 atoms): 45 s on 16 vCPUs (AMD EPYC).", "a leg of a r²SCAN trajectory in VASP, 10 runs (156 atoms): 3,237 to 8,809 s each on 32 vCPUs (AMD EPYC, Intel Xeon).", "single points in VASP (r²SCAN, r²SCAN+rVV10, PBEsol, RPBE), 2 runs (155 to 156 atoms): 672 to 1,056 s each on 32 vCPUs (Intel Xeon).", "single points of a free atom or molecule in VASP, in several spin states (r²SCAN, r²SCAN+rVV10, PBEsol, RPBE) (1 atoms): 59 s on 16 vCPUs (AMD EPYC).", "r²SCAN single point in VASP, with Bader's charges by critic2 (156 atoms): 205 s on 32 vCPUs (Intel Xeon).", "single points in VASP (r²SCAN, HSE06), 2 runs (155 to 156 atoms): 2,732 to 4,347 s each on 32 vCPUs (AMD EPYC).", "single points of a free atom or molecule in VASP, in several spin states (r²SCAN, HSE06) (1 atoms): 47 s on 16 vCPUs (AMD EPYC)."]}